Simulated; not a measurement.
{"formula": "Ni6IrZn3", "space_group": "P2_1/m", "property": "Bader charges", "method": {"name": "r²SCAN, with Bader's analysis of the density", "program": "our DFT code", "known_error": "In our tests on over 100 crystals, our DFT code's and VASP's mean charges of an element differed by 0.01 e in the median, and by about 0.3 e at most, in perchlorates, where our DFT code's match a calculation with all the electrons."}, "notes": ["Sites are numbered by element in the order of the structure's list, and are given only where an element's atoms differ by 0.05 e or more.", "A Bader charge is not an oxidation state: in a salt it's usually smaller, and in an alloy it also counts how the atoms share the space.", "Our own script averages the atoms' charges, and gives any maximum of the density on a bond between two like atoms of a non-metal or metalloid to those atoms.", "Electrons between the atoms, as in an electride, count as an atom's unless the density has a maximum there.", "The values leave out spin–orbit coupling."], "caution": "The crystal's structure or ground state is in some doubt; see the notes after the results.", "structure": {"cell": {"a": 7.842, "b": 3.658, "c": 8.043, "beta": 92.17}, "sites": [["Ni", "2e", 0.0494, 0.25, 0.4009], ["Ni", "2e", 0.1512, 0.25, 0.7008], ["Ni", "2e", 0.2546, 0.25, 0.0022], ["Ni", "2e", 0.4491, 0.25, 0.602], ["Ni", "2e", 0.6504, 0.25, 0.1983], ["Ni", "2e", 0.8478, 0.25, 0.7936], ["Ir", "2e", 0.9488, 0.25, 0.1031], ["Zn", "2e", 0.3519, 0.25, 0.3052], ["Zn", "2e", 0.5489, 0.25, 0.8979], ["Zn", "2e", 0.7515, 0.25, 0.4918]], "relaxed_in": "r²SCAN", "starting_structure": "a calculated one from the Alexandria database"}, "values": {"mean_charges_e": {"Ni": -0.06, "Ir": -0.38, "Zn": 0.24}, "charges_of_unlike_sites_e": {"Ni1": -0.06, "Ni2": 0.02, "Ni3": -0.01, "Ni4": -0.19, "Ni5": -0.1, "Ni6": -0.01}, "mean_basin_volumes_Å3": {"Ni": 11.1, "Ir": 15.5, "Zn": 11.0}}, "ground_state": {"method": "r²SCAN", "program": "our DFT code", "energy_above_hull_meV_per_atom": 22, "magnetic_order": "antiferromagnetic", "kind_of_order_is_decided_in_this_method": false}, "notes_on_the_results": {"notes": ["The remaining notes are on the crystal's structure and ground state.", "The magnetic order is undecided, since the lowest states are too close to rank with confidence. DFT often gives a metal weak moments that the real one lacks, so this one's may not be real."]}, "run_times": {"this_property": ["Our DFT code, r²SCAN single point with Bader charges (40 atoms, 210 k-points, spin-polarised): 14 min on 16 vCPUs (AMD EPYC)."]}}